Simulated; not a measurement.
{"film": "amorphous Ga–Zn oxide (Ga:Zn = 1:5)", "defect": "one added H", "method": "Plane-wave PAW DFT in VASP 6.6.1, with the potentials In_d, Ga_d_GW, Zn, O and H, at 450 eV, in a periodic amorphous cell of about 72 metal atoms, made self-consistent at the one k-point (¼, ¼, ¼). Each run begins with a rough one in PBEsol, which in a charged cell gives a BRMIX warning, as it starts from neutral atoms. Every run is a single point at a structure that r²SCAN relaxed in our DFT code, in a cell that a learned potential had quenched. A defect's structure is a minimum from a search about one site. It needn't be the lowest there, nor its charge the stable one. The cell has one defect for about 100 O, and a uniform background cancels any charge. Its O are matched to the perfect film's by the least movement, which also names any vacant site, and a distance from the defect is from the nearest of that site and its H. r²SCAN and LAK are meta-GGAs, and HSE06 is a screened hybrid. A shift is a core electron's binding energy, as XPS sees it, less its element's mean in the perfect cell. An initial-state shift has no hole, and is that of the depth of r²SCAN's 1s level, for the metals too. A shift with the hole comes from the cost in total energy of taking an electron from one atom's O 1s, In 3d, Ga 2p or Zn 2p shell and out of the cell, while the valence electrons relax, without spin, and the atoms and the other core electrons are held. That cost less the 1s level's depth is set against its mean over eight O, or two atoms of that metal, drawn at random from the perfect cell, and the difference is added to the initial-state shift. A defect's cell is aligned with the perfect one on the levels of the half of the atoms that lie furthest from the defect. The atoms described are any hydroxyl's O, the nearest metal to any H on metal and, where electrons are trapped, the nearby metal or pair of metals whose spheres gain most s electrons in r²SCAN. Beside an H, those must also match the metals that hold the electrons in our DFT code. If that leaves no O or no metal, the most changed one is added, which is that within 4 Å whose 1s level the defect moves most, up or down. In, Ga and Zn count as bonded to O within 2.65, 2.35 and 2.5 Å, and to H within 2.45, 2.2 and 2.25, and H to O within 1.3.", "film's_making": "The film is modelled by 7 cubic, periodic and stoichiometric cells of 150 atoms, with no surface and no hydrogen of their own. A learned potential cooled each from a melt, at 30 K/ps from 1,900 to 700 K, at no pressure. Most compositions were cooled more slowly, but those like this one then tend to crystallise. 1 more of this film's cells was dropped for beginning to crystallise. r²SCAN relaxed the cells to zero pressure, though a cube keeps a shear stress of about 1 GPa, and aged them: it put a vacancy (neutral, and +2) or a proton at each O, or a hydride beside each metal atom, relaxed, undid that and relaxed again, and kept any form that was over 0.04 eV lower with no O–O or metal–metal bond. A wider search can still find lower ones. A sputtered or ALD film isn't made so, and its structure may differ.", "known_errors": "An initial-state shift can have the wrong sign beside a defect: in our first 450 or so defects, r²SCAN's hole added 0.4 to 1.0 eV at a hydroxyl, and took 0.3 to 1.0 eV from a metal with trapped electrons, 0.2 ± 0.1 from a hydride's metal and 0.1 ± 0.2 from an O beside a vacancy. Beside a charged defect that was alone, with no free carriers, the shifts would be roughly 0.2 eV higher for each positive charge and lower for each negative one, which can be 100% of them, and that isn't added. The few drawn atoms leave the zero of the shifts with a hole unsure by about 0.04 eV, or 8% of a shift of 0.5 eV. In five defects' cells, a cutoff of 600 eV or four k-points moved r²SCAN's shifts by at most 0.01 eV, or 2% of their mean size. Between gases, such shifts were within about 5% of those of PySCF with all electrons, though each metal had only two or three gases. No larger cell was tried, and no second code has repeated a film.", "lab_check": "Against hydroxyls' measured O 1s shifts in eight crystalline hydroxides and oxyhydroxides, r²SCAN's were 14% (0.16 eV) off on average, mostly too small, which passes our bar of 25%. LAK's and HSE06's were 12% off. In amorphous InGaZnO₄, ZnGa₂O₄ and ZnAl₂O₄, seven separations of O 1s from a metal's line, less the same in that metal's own oxide, were 92% (0.23 eV) off in r²SCAN, which misses that bar, though the sources themselves scatter by 0.1 to 0.3 eV. The shifts of metal–metal bonds in GaSe and InSe had the right sign and were 33% too small, but are too few for a test. No shift at a vacancy or a hydride was checked.", "series": "XPS shifts: added H atoms in amorphous Ga–Zn oxide (Ga:Zn = 1:5)", "cell": {"name": "cell 6, site 91", "atoms_with_no_defect": "Ga12 Zn60 O78", "side_Å": 12.24, "film's_density_g/cm³": 5.27}, "charge": "−1", "hydrogen_is": "H on metal", "atoms_within_4_Å_of_the_defect_or_described_below,_by_their_numbers_in_this_cell,_xyz_in_Å": "H 150: 0.00 0.00 0.00; Zn 44: 1.25 0.53 1.00; Ga 5: -1.25 0.91 -0.87; Zn 31: 1.23 -1.81 -0.48; O 132: -2.07 1.08 0.93; O 99: 0.07 2.06 -1.59; O 145: -0.50 -2.62 -0.23; O 143: -1.65 -0.56 -2.04; O 89: 1.95 -1.31 1.33; O 104: 1.59 -0.57 -2.18; O 115: 2.29 1.77 0.00; O 91: 0.64 1.16 2.70; Zn 39: 1.90 1.34 -1.94; Zn 41: -1.23 0.70 2.72; Zn 19: 0.57 -1.65 2.66; Zn 23: -1.80 -2.42 1.13; O 128: -1.36 -1.26 2.71; Zn 57: -0.03 -0.84 -3.25; Zn 36: 1.02 3.23 -0.21; Zn 48: -1.48 -2.76 -1.87; O 134: -2.54 2.12 -1.60; Zn 47: -3.65 -0.11 0.99", "about_this_form": ["This form came from a search for H on metal, which usually isn't the lowest at this charge: in r²SCAN a hydroxyl beside a metal–metal bond is often lower."], "atoms": [{"line": "O 1s of atom 132", "is": "the most changed O within 4 Å", "neighbours_(and_how_many_O_each_metal_has)": "Ga at 1.98 Å (4 O), Zn at 1.99 Å (4 O), Zn at 2.01 Å (4 O), Zn at 2.01 Å (4 O)", "from_the_defect_Å": 2.51, "in_the_perfect_film": "Ga at 1.91 Å (4 O), Zn at 2.02 Å (4 O), Zn at 2.07 Å (4 O), Zn at 2.08 Å (4 O)", "moved_from_there_Å": 0.17, "initial-state_shift_in_r²SCAN_eV": 0.19, "of_which_the_change_from_the_perfect_film_eV": -0.38, "shift_with_the_hole_eV": {"r²SCAN": 0.14, "LAK": 0.13, "HSE06": 0.13}}, {"line": "Zn 2p of atom 44", "is": "the nearest metal to an H on metal", "neighbours": "O at 1.90, 1.92 and 2.00 Å; H at 1.69 Å; nearest metal Zn at 2.77 Å", "from_the_defect_Å": 1.69, "in_the_perfect_film": "O at 1.87, 1.88, 2.01 and 2.14 Å; nearest metal Zn at 2.76 Å", "moved_from_there_Å": 0.81, "initial-state_shift_in_r²SCAN_eV": 0.16, "of_which_the_change_from_the_perfect_film_eV": 0.12, "shift_with_the_hole_eV": {"r²SCAN": -0.23, "LAK": -0.26, "HSE06": -0.28}}], "other_atoms_within_4_Å": {"columns": "the atom (and its neighbours), its distance from the defect in Å, its initial-state shift in r²SCAN, and the change in that from the perfect film, in eV", "rows": ["Ga 5 (4 O and 1 H, was 4 O) 1.78 -0.06 -0.09", "Zn 31 (4 O and 1 H, was 4 O) 2.24 -0.11 0.06", "O 99 (GaZn3) 2.60 -0.70 -0.25", "O 145 (Zn3) 2.68 -0.59 -0.19", "O 143 (GaZn3) 2.68 0.17 -0.24", "O 89 (Zn4) 2.70 -0.12 -0.10", "O 104 (Zn4) 2.76 0.01 -0.17", "O 115 (Zn4) 2.90 -0.10 -0.26", "O 91 (GaZn2) 3.01 -0.43 0.13", "Zn 39 (4 O) 3.03 -0.38 -0.14", "Zn 41 (4 O) 3.06 -0.03 -0.15", "Zn 19 (4 O) 3.18 -0.01 0.09", "Zn 23 (4 O) 3.22 -0.02 0.01", "O 128 (Zn4) 3.28 -0.07 0.00", "Zn 57 (4 O) 3.35 -0.19 -0.06", "Zn 36 (4 O) 3.40 -0.05 -0.08", "Zn 48 (4 O) 3.65 -0.06 -0.11", "O 134 (GaZn2) 3.67 -0.73 -0.23", "Zn 47 (4 O) 3.79 0.13 -0.07"]}, "initial-state_shifts_in_r²SCAN_of_the_cell's_78_O": {"mean_change_from_the_perfect_film_of_the_10_within_4_Å_eV": -0.17, "greatest_eV": {"here": 0.79, "at_the_same_sites_in_the_perfect_film": 0.97}, "number_over_+0.8_eV": {"here": 0, "at_the_same_sites_in_the_perfect_film": 1}}, "rough_addition_to_the_shifts_beside_the_defect_if_it_were_alone,_with_no_background_or_free_carriers,_as_a_point_charge_in_the_film's_calculated_static_permittivity_eV": -0.25, "mean_seconds_for_one_hole_on_16_vCPUs,_with_the_last_two_starting_from_r²SCAN's_orbitals": {"the start in PBEsol": 192, "r²SCAN": 258, "LAK": 296, "HSE06": 2418}, "run_times": ["r²SCAN ground state, with core levels and field gradients, in VASP, 2 runs (150 to 151 atoms): 452 to 498 s each on 16 vCPUs (AMD EPYC, Intel Xeon).", "single points with a core hole in r²SCAN, then LAK, then HSE06, in VASP, 2 runs (151 atoms): 3,097 to 3,235 s each on 16 vCPUs (AMD EPYC).", "LAK ground state, with core levels and field gradients, in VASP (151 atoms): 449 s on 16 vCPUs (AMD EPYC).", "HSE06 ground state, with core levels and field gradients, in VASP (151 atoms): 2,858 s on 16 vCPUs (Intel Xeon)."]}